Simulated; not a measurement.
{"formula": "CsPuVCl6", "space_group": "P312", "property": "band gap", "method": {"name": "HSE06, without phonons or spin–orbit coupling", "program": "dft", "known_error": "We have no test on such magnets, and in our tests on four magnetic dioxides of actinides HSE06 missed the measured gap by 0.3 eV on average."}, "notes": ["The least direct gap is taken within one spin.", "Excitations within a partly filled d shell can absorb light far below this gap.", "HSE06 with spin–orbit coupling isn't set up here for magnets.", "Spin–orbit coupling, which is left out, splits a partly filled f shell, and may change this gap markedly.", "The remaining notes are on the crystal's structure and ground state.", "A partly filled 5f shell has several states in r²SCAN, and a calculation can end in one that is up to 0.1 eV per atom above the lowest, with another gap and another ranking of the magnetic orders.", "r²SCAN puts the filled 5f levels of plutonium too high and the empty ones too low, so the real gap may be much wider than r²SCAN's, as it was by 1.5 to 2 eV in our tests of three dioxides.", "r²SCAN+U+rVV10 can choose the wrong magnetic order, or give one to a crystal that really has none."], "caution": "The crystal's structure or ground state is in some doubt; see the notes after the results.", "structure": {"cell": {"a": 6.723, "c": 7.773}, "sites": [["Cs", "1a", 0, 0, 0], ["Pu", "1d", "1/3", "2/3", 0.5], ["V", "1f", "2/3", "1/3", 0.5], ["Cl", "6l", 0.3741, 0.025, 0.3098]], "relaxed_in": "r²SCAN+U+rVV10 (U = 1 eV on V)", "starting_structure": "a calculated one from the Alexandria database"}, "values": {"band_gap_eV": 2.83, "gap_type": "between opposite spins", "valence_top_at": "M", "conduction_bottom_at": "M", "least_direct_gap_eV": 3.69, "least_direct_gap_at": "M", "band_gap_with_spin_orbit_eV": null, "sizes_of_the_largest_moments_within_atomic_spheres_μB": {"Pu": 4.7, "V": 2.5}}, "ground_state": {"method": "r²SCAN+U+rVV10", "program": "dft", "energy_above_hull_meV_per_atom": 80, "band_gap_eV": 1.09, "magnetic_order": "ferrimagnetic", "kind_of_order_is_decided_in_this_method": false}, "notes_on_the_results": {"notes": ["The valence top is in the minority spin, and the conduction bottom in the other.", "The remaining notes are on the crystal's structure and ground state.", "The ground state's moments on plutonium are the spins alone, without the orbital moments that spin–orbit coupling brings. The real moments on plutonium, and their order, may be quite different, or they may vanish.", "A distortion to a lower symmetry strains the crystal by up to 0.5% and shifts atoms by up to 0.03 Å, which is averaged out in the structure that is given."]}, "run_times": {"this_property": ["HSE06 single point with band energies, 2 runs (9 atoms, 3×3×3 k-mesh, bands at 5 k-points, spin-polarised): 4.7 to 7.4 min each on 16 vCPUs (Intel Xeon).", "PBEsol+U single point, 2 runs (9 atoms, 12 k-points, spin-polarised): 14 to 18 s each on 4 vCPUs (Intel Xeon).", "PBEsol+U search for the lowest filling of the orbitals (9 atoms, 12 k-points, spin-polarised, light settings): 26 s on 4 vCPUs (Intel Xeon).", "Together these used 3.3 vCPU-hours."]}}